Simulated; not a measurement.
{"formula": "Ni2B", "space_group": "I4/mcm", "property": "relaxed structure and ground state", "method": {"name": "r²SCANh", "program": "dft", "in_general": "The crystal is relaxed with density functional theory in a plane-wave PAW code, using r²SCANh, a hybrid of r²SCAN with a tenth of exact exchange, with spin. DFT starts from a learned potential's guess (PET-MAD or PET-OMat) where that lies near the starting structure, and from the starting structure too where the guess goes far. A few collinear magnetic orders are tried wherever a moment survives, and the relaxation keeps the starting symmetry unless such an order lowers it. All this is at 0 K, for perfectly ordered crystals, without zero-point energy, spin–orbit coupling, a Hubbard U or long-range dispersion forces. Here r²SCAN relaxes each crystal first and searches its magnetic orders. r²SCANh then relaxes it again on a coarser k-mesh, and its energy is corrected to the usual mesh by the change that r²SCAN shows between the two. That leaves an error of about 2 meV per atom in an insulator, and up to 20 in a metal. Where both functionals give a crystal no moments and a gap of over 0.15 eV, and r²SCAN shows that the coarser mesh displaces its structure, that is corrected in the same way.", "caveats": ["Elemental Ni's magnetic order and energy are in doubt, since its d orbitals have several states. In our tests in HSE06, a ferromagnet of lower symmetry lay 0.05 eV per atom below the cubic one that was compared."]}, "notes": ["r²SCANh began from r²SCAN's result, and ran on a coarser k-mesh. Its energy is corrected to the usual mesh by the change that r²SCAN shows between the two, which in a metal leaves it uncertain by 5 to 20 meV per atom.", "Elemental Ni's magnetic order and energy are in doubt, since its d orbitals have several states. In our tests in HSE06, a ferromagnet of lower symmetry lay 0.05 eV per atom below the cubic one that was compared."], "structure": {"cell": {"a": 4.896, "c": 4.227}, "sites": [["Ni", "8h", 0.1698, 0.6698, 0], ["B", "4a", 0, 0, 0.25]], "relaxed_in": "r²SCANh", "starting_structure": "a measured one from the Crystallography Open Database", "before_relaxation": {"space_group": "I4/mcm", "cell": {"a": 4.991, "c": 4.247}, "sites": [["Ni", "8h", 0.1677, 0.6677, 0], ["B", "4a", 0, 0, 0.25]]}}, "values": {"volume_Å3_per_atom": 8.44, "density_g_per_cm3": 8.41, "formation_energy_eV_per_atom": -0.263, "band_gap_eV": 0.0, "magnetic_order": "none"}, "measured": ["Measured at an unlisted temperature: a = 4.991 Å and c = 4.247 Å (Havinga et al., Journal of the Less Common Metals, 1972; COD 1511265). The relaxed volume is 4.2% smaller. In the measured cell, the relaxed fractional coordinates put every atom within 0.02 Å of its measured place."], "notes_on_the_results": {"notes": ["Relaxed Ni₂B: space group I4/mcm, 6 atoms in the primitive cell, 8.44 Å³ per atom, 8.41 g/cm³", "Neighbours: Ni has 4 B at 2.10 Å and 11 Ni at 2.35 to 2.69 Å. B has 8 Ni at 2.10 Å and 2 B at 2.11 Å.", "Formation energy: −0.263 eV per atom, from ferromagnetic fcc Ni (space group Fm-3m) and α-rhombohedral B (space group R-3m).", "Magnetism: no moments. No lower state with moments came from a search in r²SCAN, or from a start with high spins in r²SCANh.", "r²SCAN had relaxed the crystal to 8.53 Å³ per atom.", "Band gap (r²SCANh): none, so it is a metal."]}, "run_times": {"this_calculation": ["r²SCAN single point, 14 runs: from 5 s (6 atoms, 9×9×9 k-mesh, light settings) to 15 s (12 atoms, 360 k-points, spin-polarised, light settings) on 4 vCPUs (AMD EPYC), summing to 2.1 min.", "r²SCAN relaxation (6 atoms, 9×9×9 k-mesh, 9 steps): 11 s on 4 vCPUs (AMD EPYC).", "r²SCANh single point, 3 runs (6 atoms, 6×6×6 k-mesh): from 17 s to 88 s (spin-polarised) on 16 vCPUs, summing to 2.9 min.", "r²SCANh relaxation (6 atoms, 6×6×6 k-mesh, 6 steps): 1.9 min on 16 vCPUs (Intel Xeon).", "Together these used 86 vCPU-minutes."]}}